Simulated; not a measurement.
{"formula": "Cr3GaCN", "space_group": "P-3m1", "property": "band gap", "method": {"name": "HSE06, without phonons or spin–orbit coupling", "program": "dft", "known_error": "In our tests HSE06 left no gap in two magnets that are measured to have one of about 1 eV or more."}, "notes": ["The calculation keeps the crystal's symmetry, so it could miss a gap that needs orbitals or charges to order, or atoms to pair.", "The remaining notes are on the crystal's structure and ground state.", "r²SCAN can give a metal moments that are too large, or that the real one lacks, and can choose the wrong order."], "caution": "The crystal's structure or ground state is in some doubt; see the notes after the results.", "values": {"band_gap_eV": 0.0}, "structure": {"cell": {"a": 2.905, "c": 17.666}, "sites": [["Cr", "1a", 0, 0, 0], ["Cr", "1b", 0, 0, 0.5], ["Cr", "2d", "1/3", "2/3", 0.1301], ["Cr", "2d", "1/3", "2/3", 0.3661], ["Ga", "2c", 0, 0, 0.2468], ["C", "2d", "1/3", "2/3", 0.93], ["N", "2d", "1/3", "2/3", 0.5694]], "relaxed_in": "r²SCAN", "starting_structure": "a calculated one from the Open Quantum Materials Database"}, "ground_state": {"method": "r²SCAN", "program": "dft", "energy_above_hull_meV_per_atom": 36, "band_gap_eV": 0.0, "magnetic_order": "antiferromagnetic"}, "notes_on_the_results": {"notes": ["The remaining notes are on the crystal's structure and ground state.", "In its magnetic order, a distortion strains the crystal by up to 2.1% and shifts atoms by up to 0.10 Å, which is averaged out in the structure that is given."]}, "run_times": {"this_property": ["HSE06 single point with band energies, 2 runs (24 atoms, 70 k-points, bands at 17 k-points, spin-polarised): 2.1 to 2.6 min each on 16 vCPUs (AMD EPYC).", "PBEsol+U single point, 6 runs (24 atoms, 15 k-points, spin-polarised): 7 to 23 s each on 4 vCPUs (Intel Xeon), summing to 89 s.", "PBEsol+U search for the lowest filling of the orbitals (24 atoms, 15 k-points, spin-polarised, light settings): 99 s on 4 vCPUs (Intel Xeon).", "Together these used 88 vCPU-minutes."]}}